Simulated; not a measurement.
{"material": "amorphous As₃₈Sb₂₃Te₃₉", "nominal_atomic_percent": {"As": 38.0, "Sb": 23.0, "Te": 39.0}, "how_its_cells_were_made": "A learned potential (a NEP) cooled 6 melts of about 100 atoms (starting temperature 1200 K) at 0.7 K/ps, under 0.3 GPa, and another, PET-MAD, annealed them. VASP, in r²SCAN+rVV10 without spin, then relaxed each glass's atoms and volume at 0 K. The melts were cooled under a load, which was chosen to bring six trial glasses near their measured densities. So fast a quench leaves more disorder than a real glass has, and the composition may really crystallise or unmix.", "cell": "Number 1 of 6. One cell's values scatter about the glass's.", "atoms_in_the_cell": {"As": 37, "Sb": 23, "Te": 38}, "structure": {"method": "A learned potential's quench, last relaxed in r²SCAN+rVV10 by our DFT code.", "cubic_cell_side_angstrom": 14.487, "positions_angstrom": {"As": [[2.36, 13.91, 9.81], [7.15, 10.72, 12.28], [6.06, 1.95, 6.82], [0.16, 13.42, 8.68], [13.28, 7.34, 9.95], [4.65, 10.2, 3.79], [2.1, 3.7, 4.24], [4.57, 0.53, 0.5], [3.4, 13.06, 1.48], [4.31, 2.93, 10.72], [13.39, 0.75, 9.81], [8.69, 2.59, 0.03], [12.85, 3.37, 8.1], [10.27, 14.05, 1.69], [3.52, 1.68, 3.76], [5.36, 11.5, 13.81], [10.0, 8.52, 12.32], [6.19, 8.49, 11.6], [3.56, 4.92, 11.98], [5.48, 10.05, 6.15], [4.16, 11.79, 7.3], [8.81, 9.93, 13.99], [6.02, 13.82, 13.25], [14.26, 11.62, 10.33], [6.19, 3.32, 4.76], [9.89, 0.02, 5.39], [2.05, 10.44, 7.35], [11.14, 10.33, 0.89], [8.05, 7.01, 12.22], [5.1, 12.56, 3.21], [0.03, 2.82, 3.1], [8.15, 4.68, 5.42], [9.68, 2.84, 6.18], [10.4, 0.83, 14.04], [0.52, 8.16, 0.99], [10.07, 1.42, 3.33], [11.86, 4.01, 5.91]], "Sb": [[13.08, 8.81, 6.73], [1.36, 9.5, 9.71], [1.95, 10.03, 3.86], [12.5, 3.26, 0.36], [11.53, 12.44, 11.4], [3.42, 8.21, 6.5], [2.23, 4.18, 14.22], [10.11, 7.31, 3.56], [5.88, 4.98, 13.39], [10.68, 6.8, 9.73], [13.36, 6.58, 12.49], [4.74, 4.4, 8.35], [1.46, 12.76, 12.12], [9.2, 10.8, 6.63], [4.94, 6.78, 2.59], [7.73, 7.63, 0.41], [7.2, 14.29, 5.41], [8.74, 2.66, 8.73], [5.64, 11.6, 9.6], [0.16, 5.34, 8.74], [12.69, 12.34, 4.47], [3.62, 0.81, 6.32], [1.58, 0.08, 2.72]], "Te": [[2.3, 1.31, 13.93], [2.04, 6.94, 2.79], [4.81, 4.09, 1.44], [1.87, 3.0, 6.77], [8.79, 4.88, 2.89], [4.93, 8.08, 14.36], [10.73, 7.1, 6.91], [7.39, 5.19, 8.94], [7.46, 1.28, 2.8], [3.38, 10.48, 11.36], [11.87, 11.42, 7.51], [12.85, 9.51, 3.95], [13.45, 14.46, 12.39], [1.72, 10.53, 1.07], [1.49, 7.45, 13.15], [6.94, 12.11, 1.35], [4.89, 5.65, 5.33], [1.93, 2.01, 9.98], [0.47, 6.34, 6.16], [14.15, 3.77, 12.49], [7.91, 8.93, 3.42], [7.97, 12.91, 8.11], [7.32, 8.73, 9.14], [10.32, 4.57, 13.69], [9.18, 13.39, 12.76], [9.71, 10.0, 10.09], [7.16, 2.52, 12.4], [12.99, 1.74, 4.94], [11.09, 3.88, 9.98], [3.87, 7.11, 9.07], [12.8, 13.21, 1.68], [10.96, 0.05, 9.25], [9.36, 12.11, 4.12], [12.74, 10.36, 13.33], [1.16, 12.75, 4.91], [13.3, 5.06, 2.38], [5.31, 14.26, 10.72], [11.09, 7.68, 0.89]]}}, "density": {"method": "The volume that VASP's r²SCAN+rVV10 gave after the learned potential's quench.", "known_error": "It was about 4% under the measured density in 32 chalcogenide glasses and films.", "g_per_cm3": 5.69}, "thermal_conductivity": {"method": "Calculated by the harmonic theory of Allen and Feldman, in r²SCAN+rVV10 without spin, by our plane-wave PAW DFT code. That relaxed the cell's atoms again at its volume, to 0.003 eV/Å, and found its force constants by perturbation theory, at 300 eV and Γ. They were interpolated to 4×4×4 wavevectors. The long-ranged forces of the Born charges are left out in this cell, where the filled and empty levels at that k-point, which may be a defect's, lie within 0.5 eV, and the levels there are smeared by 0.05 eV. A mode's diffusivity sums its couplings to the others by the heat flux, and we gave that sum's delta function a Gaussian's standard deviation of 0.32 meV, which is four spacings of the lower half of the modes. The modes have Bose–Einstein statistics, and the structure is frozen at every temperature. Anharmonicity, the long free paths of sound waves, any electrons' heat and a film's interfaces are left out.", "known_error": "It usually reads low, and it failed its check on changes. For about 35 chalcogenide glasses and films at room temperature, it gave a median of about 0.75 of the measured value, and 0.6 to 1.15 for eight in ten. Most bulk selenides read about 0.7, as did Ge₂Sb₂Te₅, the best-measured film, while one laboratory's films and two Te-rich glasses mostly read high. It followed the changes among bulk Ge–Ga–Se glasses, but among like tellurides it did worse than assuming none. Other temperatures are unchecked, and many such glasses soften or crystallise below 600 K.", "cautions": ["Some of these results are doubtful; see the notes after them."], "at_300_k_w_per_m_k": 0.162, "along_x_y_and_z_at_300_k_w_per_m_k": [0.165, 0.159, 0.16], "by_temperature_w_per_m_k": {"100 K": 0.15, "150 K": 0.157, "200 K": 0.16, "250 K": 0.161, "300 K": 0.162, "400 K": 0.162, "500 K": 0.163, "600 K": 0.163}, "notes_on_the_results": {"cautions": ["In this cell, some interpolated modes away from Γ are imaginary, and are left out."]}}, "run_times": ["r²SCAN+rVV10 relaxation, perturbation theory and Allen–Feldman sums in our DFT code (98 atoms): 1,070 s on 16 vCPUs (AMD EPYC)."]}